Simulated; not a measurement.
{"formula": "Y3Sn2", "space_group": "P4/mbm", "property": "magnetic ground state among collinear orders", "method": {"name": "r²SCAN", "program": "dft", "known_error": "On metals with no moment on V to Ni or in an f shell in our tests, it told rightly whether a magnet has a net moment or is an antiferromagnet in 4 of 7, gave moments to 7 of 18 that have no magnetic order, and made weak magnets' moments several times too large. Its competing phases and elements may have used any of our builds. Put on one zero, their energies agreed within 0.13 meV per atom in nine of ten, but about one magnetic run in fifty ended in another state."}, "notes": ["The moments are spins alone, and a site's is that within a sphere whose radius is about 0.4 of its atom's shortest bond.", "A label such as Y2 counts that element's sites, in the structure's order.", "The values with spin–orbit coupling rest on a further run, with no atom moved and the spins started along c. All the others leave it out."], "caution": "Some of these results are doubtful; see the notes after them.", "structure": {"cell": {"a": 8.036, "c": 4.421}, "sites": [["Y", "2a", 0, 0, 0], ["Y", "4h", 0.1692, 0.6692, 0.5], ["Sn", "4g", 0.3677, 0.8677, 0]], "relaxed_in": "r²SCAN", "starting_structure": "a calculated one from the Alexandria database"}, "values": {"magnetic_order": "antiferromagnetic", "kind_of_order_is_decided_in_this_method": true, "net_moment_μB_per_formula_unit": 0.0, "site_moments_μB": {"Y2": [0.08, -0.08]}, "with_spin_orbit": {"net_spin_moment_μB_per_formula_unit": 0.4}, "without_it_on_the_same_k_points": {"net_spin_moment_μB_per_formula_unit": 0.4}, "list_of_orders": [{"order": "parallel spins with another filling of the orbitals", "energy_meV_per_magnetic_atom": -6.4}, {"order": "parallel spins", "energy_meV_per_magnetic_atom": 0}, {"order": "no moments", "energy_meV_per_magnetic_atom": 2.3}]}, "ground_state": {"method": "r²SCAN", "program": "dft", "energy_above_hull_meV_per_atom": 79}, "notes_on_the_results": {"notes": ["By their coarse meshes of k-points, the list's energies can be several meV off.", "Spins are opposed in all of the Y2–Y2 pairs at 3.85 Å and in half at 4.22 Å. The spins form alternating (100) layers, 1.3 to 2.7 Å apart. Only some starts reach its moments, and DFT often gives such a metal moments that the real one lacks, so this one's may not be real.", "This is the lowest state found from seven collinear starts. The list's distances and energies, per magnetic atom, are from rougher runs with fewer k-points, on the structure relaxed from parallel spins. With the two compared states relaxed and with the full k-points, this state lies 7.5 meV per magnetic atom below the state that is the list's zero. The atoms that count as magnetic here are 2/3 of the Y.", "Its states at the Fermi level have no value with spin–orbit coupling, since the ground state and the further runs with it and without it don't all have the same net moment, which may or may not be the coupling's doing."]}}